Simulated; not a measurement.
{"formula": "Co3F8·2H2O", "space_group": "P-1", "property": "magnetic ground state among collinear orders", "method": {"name": "r²SCAN+U (U = 2.3 eV on Co)", "program": "dft", "known_error": "On oxides and halides with a U in our tests, it told rightly whether a magnet has a net moment or is an antiferromagnet in 158 of 184, missed measured ordered moments by 0.3 μB on average, and gave an order to 10 of 11 that really have none. Its competing phases and elements may have used any of our builds. Put on one zero, their energies agreed within 0.13 meV per atom in nine of ten, but about one magnetic run in fifty ended in another state."}, "notes": ["The moments are spins alone, and a site's is that within a sphere whose radius is about 0.4 of its atom's shortest bond.", "A label such as Co3 counts that element's sites, in the structure's order.", "In our tests on five chlorides and bromides, the gap in r²SCAN with a U was up to 1.5 eV too narrow. We have tested no fluoride, whose gap may be several eV too narrow.", "With a U, an order of the d orbitals can distort a crystal far more than it really does."], "caution": "Some of these results are doubtful; see the notes after them.", "structure": {"cell": {"a": 5.195, "b": 5.307, "c": 7.228, "alpha": 70.51, "beta": 71, "gamma": 89.66}, "sites": [["Co", "1a", 0, 0, 0], ["Co", "1e", 0.5, 0.5, 0], ["Co", "1f", 0.5, 0, 0.5], ["O", "2i", 0.2583, 0.7563, 0.4453], ["H", "2i", 0.108, 0.8194, 0.3948], ["H", "2i", 0.3275, 0.6168, 0.3896], ["F", "2i", 0.1533, 0.0775, 0.701], ["F", "2i", 0.1699, 0.674, 0.0558], ["F", "2i", 0.3054, 0.1955, 0.9912], ["F", "2i", 0.4212, 0.3394, 0.2862]], "relaxed_in": "r²SCAN+U (U = 2.3 eV on Co)", "starting_structure": "a calculated one from the Open Quantum Materials Database"}, "values": {"magnetic_order": "ferrimagnetic", "kind_of_order_is_decided_in_this_method": false, "net_moment_μB_per_formula_unit": 3.0, "magnetisation_T": 0.2, "site_moments_μB": {"Co3": 2.63, "Co1": 3.12, "Co2": -3.09, "F3": 0.05, "F1": 0.11, "F4": -0.12}, "list_of_orders": [{"order": "the ground state's order (spins opposed in 2/3 of the Co–Co pairs at 3.69 Å, all at 3.72 Å, half at 5.15 Å and 2/3 at 6.40 Å)", "energy_meV_per_magnetic_atom": -71}, {"order": "spins opposed in 2/3 of the Co–Co pairs at 3.69 Å, all at 3.72 Å, half at 5.15 Å and 1/3 at 6.40 Å", "energy_meV_per_magnetic_atom": -71}, {"order": "spins opposed in 2/3 of the Co–Co pairs at 3.69 Å, all at 3.72 Å, none at 5.15 Å and 2/3 at 6.40 Å", "energy_meV_per_magnetic_atom": -68}, {"order": "spins opposed in 1/3 of the Co–Co pairs at 3.69 Å, all at 3.72 Å, half at 5.15 Å and 2/3 at 6.40 Å", "energy_meV_per_magnetic_atom": -50}, {"order": "parallel spins", "energy_meV_per_magnetic_atom": 0}]}, "ground_state": {"method": "r²SCAN+U", "program": "dft", "energy_above_hull_meV_per_atom": 26}, "notes_on_the_results": {"notes": ["By their coarse meshes of k-points, the list's energies can be several meV off.", "The crystal's relaxation began in space group C2/m with 17 atoms in the primitive cell, and didn't keep that symmetry.", "The magnetic order is undecided, since the lowest states are too close to rank with confidence. One of them has opposed spins and no net moment, and the values are for another. Spins are opposed in all of the Co1–Co2 pairs at 3.70 Å and in all of the Co2–Co3 pairs at 3.70 Å. The pairs that F bridges at over 140° are Co–F–Co at 3.70 Å (148°) and 3.72 Å (155°), all opposed.", "This is the lowest state found from 11 collinear starts. The list's distances and energies, per Co, are from rougher runs with fewer k-points, on the structure relaxed from parallel spins. With the two compared states relaxed and with the full k-points, this state lies 86 meV per Co below parallel spins. The list leaves out further states, from −42 up.", "The electrons with a U may settle in several states, and this is the lowest that a search found in this cell. The orbitals with a U have less symmetry than the starting structure, and the atoms were free to follow."]}}